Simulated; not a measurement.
{"formula": "Mg(VO)2(PO4)2·4H2O", "space_group": "I4/m", "property": "band gap", "method": {"name": "HSE06, without phonons or spin–orbit coupling", "program": "dft", "known_error": "In our tests on seven magnetic oxides of Ti or V, HSE06's gap was 0.9 to 2.2 eV wider than the measured one."}, "notes": ["The least direct gap is taken within one spin.", "HSE06's band edges were sought on its k-mesh, at points where the ground state's bands lie at or near their edges, and where its own levels pointed to a narrower gap. So a place that symmetry doesn't fix is usually taken from those bands, and is only rough.", "Excitations within a partly filled d shell can absorb light far below this gap.", "Coordinates of k are in the reciprocal axes of the conventional cell.", "The remaining notes are on the crystal's structure and ground state.", "r²SCAN+U can choose the wrong magnetic order, or give one to a crystal that really has none.", "A U can give moments to a compound with one d electron that really has none, as it does the metal SrVO₃, and VO₂, whose ions really pair."], "caution": "The crystal's structure or ground state is in some doubt; see the notes after the results.", "values": {"band_gap_eV": 3.86, "gap_type": "indirect", "valence_top_at": "Γ", "conduction_bottom_at": "zone-boundary point k = (0.5, 0.5, 0)", "least_direct_gap_eV": 4.04, "least_direct_gap_at": "near k = (0.37, 0.01, 0)", "sizes_of_the_largest_moments_within_atomic_spheres_μB": {"V": 0.71}}, "structure": {"cell": {"a": 6.252, "c": 13.419}, "sites": [["Mg", "2a", 0, 0, 0], ["V", "4e", 0, 0, 0.2761], ["H", "16i", 0.1339, 0.3236, 0.4411], ["P", "4d", 0, 0.5, 0.25], ["O", "4e", 0, 0, 0.1567], ["O", "8h", 0.1833, 0.725, 0], ["O", "16i", 0.0165, 0.3026, 0.3181]], "relaxed_in": "r²SCAN+U (U = 1 eV on V)", "starting_structure": "a calculated one from the Alexandria database"}, "ground_state": {"method": "r²SCAN+U", "program": "dft", "energy_above_hull_meV_per_atom": 0, "band_gap_eV": 2.16, "magnetic_order": "ferromagnetic", "kind_of_order_is_decided_in_this_method": false}, "notes_on_the_results": {"notes": ["Both edges belong to the majority spin.", "The remaining notes are on the crystal's structure and ground state.", "The magnetic order is undecided, since the lowest states are too close to rank with confidence.", "The gap depends on the order: in r²SCAN+U and on the same k-points, another state, with opposed spins and no net moment, has a gap that is 0.24 eV wider."]}, "run_times": {"this_property": ["HSE06 single point with band energies (27 atoms, 32 k-points, bands at 3 k-points, spin-polarised): 52 s on 16 vCPUs (Intel Xeon)."]}}